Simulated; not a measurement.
{"formula": "La2RhCu2", "space_group": "C2/m", "property": "optical response and colour of a metal", "method": {"name": "r²SCAN", "program": "dft", "known_error": "In our tests on 21 metals, its reflectance near 633 nm missed the measured one by 4 percentage points in the median, but by 19 to 28 in copper, TiN and AuAl₂, and in an earlier test by 38 in VN."}, "notes": ["The spectrum is that of independent particles, without local fields or spin–orbit coupling. The free electrons' damping isn't calculated, but taken as 0.1 eV. The transitions between bands are smeared by 0.1 eV, and their lifetimes, which would smooth peaks and dips, are left out.", "A reflectance is a flat surface's at normal incidence, and the colour is that of its mirror reflection in daylight. They and ε are means over polarisations. The film is free-standing and has that mean ε, and the sunlight is AM1.5G. The sphere is far smaller than the wavelength, and a value for a range is a mean over photon energy.", "r²SCAN puts the filled d bands of Cu too high, so any transitions from them begin too low, in a true metal by some tenths of an eV. r²SCAN misplaces the f levels of La, so the transitions from or to them are unreliable.", "The lowest plasmon is taken as the first energy at which ε₁ rises through zero with an ε₂ under 2, or under 5 if that zero is sharp. The strongest peak of energy loss can lie far higher. Over 8 eV ε₁ often grazes zero, so the plasmon can be many eV wide, and another zero could have counted. Its energy hasn't been tested against measurement."], "structure": {"cell": {"a": 10.76, "b": 4.06, "c": 11.637, "beta": 116.83}, "sites": [["La", "4i", 0.0624, 0, 0.3609], ["La", "4i", 0.2037, 0, 0.1193], ["Rh", "4i", 0.2736, 0, 0.6925], ["Cu", "4i", 0.3791, 0, 0.4199], ["Cu", "4i", 0.4872, 0, 0.106]], "relaxed_in": "r²SCAN", "starting_structure": "a calculated one from the Alexandria database"}, "values": {"unscreened_plasma_energy_of_free_electrons_eV": 2.78, "least_unscreened_plasma_energy_over_polarisations_eV": 2.39, "polarisation_of_plasmon_and_onset": "in the direction in which the crystal conducts best", "lowest_plasmon_eV": 10.99, "interband_onset_eV": null, "reflectance_percent": {"450 nm": 48, "550 nm": 53, "633 nm": 54, "650 nm": 54}, "permittivity_at_633_nm": {"ε1": -0.78, "ε2": 19}, "interband_ε2": {"0.5 eV": 72, "0.75 eV": 44, "1 eV": 29, "1.25 eV": 25, "1.5 eV": 24, "2 eV": 18, "3 eV": 14, "5 eV": 5.9}, "plasmonic_quality_−ε1/ε2_at_633_nm": 0.04, "colour_CIELAB": {"L*": 77, "a*": 0, "b*": 4, "C*": 4}, "sunlight_absorbed_by_an_opaque_piece_percent": 43, "daylight_through_a_10_nm_film_percent": 26, "width_of_hyperbolic_range_eV": 0.0, "absorption_of_a_small_sphere_in_water_um2_per_um3": {"400 to 700 nm": 16, "700 to 1350 nm": 5.7}, "mean_interband_ε2_from_800_to_2500_nm": 36}, "ground_state": {"method": "r²SCAN", "program": "dft", "energy_above_hull_meV_per_atom": 53, "magnetic_order": "none"}, "notes_on_the_results": {"notes": ["The free electrons' plasma energy is 2.78 eV (3.2 along b, 2.7 at 47° from a and 2.4 at 20° from c). The plasmon is given for light polarised in the direction in which the crystal conducts best. That polarisation's ε₁ first rises through zero at 1.45 eV, but with an ε₂ of 26 that is too damped to count as a plasmon. The lowest zero that is sharp, or has little loss, is the plasmon at 10.99 eV.", "For light polarised in the direction in which the crystal conducts best, the ε₂ of the transitions between bands is already over 1 at 0.3 eV, the lowest energy that is looked at, so no onset is given. A clear window, in which it stays under 1 just above the plasmon, is looked for only where the plasmon lies under 5 eV.", "At 633 nm, by axis, ε is −3.0 + 15i at 52° from c, −2.3 + 24i along b and 3.0 + 17i at 25° from a. Depending on the polarisation, the reflectance runs from 49 to 58%, a contrast of 10 points by the unrounded values.", "The absorption of a small sphere of it in water has no strong, clear peak between 0.5 and 5 eV, but rises to 91 μm² per μm³ by 5 eV. The sphere's plasmon needs ε₁ near −3.5 and a small ε₂.", "From 1.00 eV to 3.23 eV, ε₁ is negative for one polarisation and positive for another. But to count as hyperbolic it has to be larger in size than ε₂ in both, and no such range is 0.05 eV wide. Within that stretch it comes nearest at 1.32 eV, where ε is −5.7 + 23i at 53° from c and 5.0 + 24i at 27° from a."]}, "run_times": {"this_property": ["r²SCAN single point with independent-particle optics (10 atoms, 288 k-points, 144-point k-mesh for the optics, 201 bands, k·p interpolation between the k-points): 70 s on 16 vCPUs (AMD EPYC)."]}}